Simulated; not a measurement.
{"formula": "Zr2Pd2Cu", "space_group": "P4/mbm", "property": "plasma frequency and Fermi velocity", "method": {"name": "r²SCAN", "program": "The DFT code and BoltzTraP2 26.3.1", "known_error": "In our tests on 28 metals, its plasma frequencies missed the measured ones by 13% in the median and were mostly too high, most of all in the magnets Fe and FeSn, at 1.7 and 2.6 times the measured."}, "notes": ["BoltzTraP2 interpolated the bands from 300 irreducible k-points. The sums over the Fermi surface are at 300 K, without spin–orbit coupling. The plasma frequency is Drude's, unscreened. All electrons are taken to have one mean free path λ, which isn't calculated. Correlations that make electrons heavier are left out."], "values": {"plasma_frequency_eV": 3.85, "rms_fermi_velocity_1e5_m_per_s": 3.78, "resistivity_times_mean_free_path_1e-16_ohm_m2": 13.3, "lowest_plasma_frequency_eV": 3.58, "highest_plasma_frequency_eV": 4.33, "resistivity_times_mean_free_path_along_best_axis_1e-16_ohm_m2": 12.0, "resistivity_times_mean_free_path_along_worst_axis_1e-16_ohm_m2": 14.1}, "structure": {"cell": {"a": 7.262, "c": 3.427}, "sites": [["Zr", "4g", 0.1751, 0.6751, 0], ["Pd", "4h", 0.3691, 0.8691, 0.5], ["Cu", "2b", 0, 0, 0.5]], "relaxed_in": "r²SCAN", "starting_structure": "a calculated one from the Alexandria database"}, "ground_state": {"method": "r²SCAN", "program": "dft", "energy_above_hull_meV_per_atom": 143, "magnetic_order": "none"}, "notes_on_the_results": {"notes": ["The plasma frequency is 3.58 eV in the ab plane and 4.33 along c, with a root mean square of 3.85. On their own k-mesh, these sums have 0.72 states per eV and atom at the Fermi level.", "The resistivity times λ is 14.1 × 10⁻¹⁶ Ω m² in the ab plane and 12.0 along c, with a harmonic mean of 13.3."]}, "run_times": {"this_property": ["r²SCAN single point with band energies (10 atoms, 252 k-points, bands at 54 k-points): 34 s on 4 vCPUs (Intel Xeon).", "r²SCAN single point with band energies, 4 runs (10 atoms, 252 k-points): from 5 s (bands at 130 k-points) to 27 s (bands at 320 k-points) on 16 vCPUs, summing to 62 s.", "BoltzTraP2, band interpolation and Boltzmann transport, 3 runs (10 atoms, 10 bands): from 4 s (130 irreducible k-points) to 6 s (300 irreducible k-points) on 4 vCPUs (AMD EPYC), summing to 15 s.", "Together these used 20 vCPU-minutes."]}}